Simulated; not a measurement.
{"formula": "TaAuZn", "space_group": "P4/nmm", "property": "Mössbauer parameters", "of": {"nucleus": "197Au"}, "method": {"name": "r²SCAN", "program": "dft", "known_error": "Those of linear gold(I) were 11 to 38% too small, and those of square-planar gold(III) up to 1.9 mm/s off, most of all where the measured one is near zero."}, "notes": ["Spin–orbit coupling is left out, which can move the gradients at and beside Ta and Au. In our tests it moved some heavy elements' by next to nothing, and Bi's in Bi₂Se₃ by over half.", "The line was fitted to shifts from −1.47 to +2.45 mm/s, so one outside that range may be further off."], "structure": {"origin_choice": 2, "cell": {"a": 2.895, "c": 11.705}, "sites": [["Ta", "2c", 0.25, 0.25, 0.0948], ["Au", "2c", 0.25, 0.25, 0.7285], ["Zn", "2c", 0.25, 0.25, 0.4282]], "relaxed_in": "r²SCAN", "starting_structure": "a calculated one from the Alexandria database"}, "values": {"sites": {"Au": {"isomer_shift_mm_per_s": null, "quadrupole_splitting_mm_per_s": -0.08, "Vzz_1e21_V_per_m2": -0.77, "asymmetry": 0, "Vzz_axis": "along c"}}}, "ground_state": {"method": "r²SCAN", "program": "dft", "energy_above_hull_meV_per_atom": 66, "magnetic_order": "none"}, "notes_on_the_results": {"notes": ["The parameters are for atoms at rest. Velocities are for the γ ray of 77.3 keV. The splitting has the sign of eQVzz, for the ground level's tabulated quadrupole moment Q of +547 mb (Stone, IAEA, INDC(NDS)-0833, 2021).", "At Au the isomer shift comes out as +2.95 mm/s.", "At Au, a coarser mesh of k-points changes the quadrupole splitting by 0.02 mm/s.", "By Löwdin's projections in the DFT code, Au's d orbitals hold 9.66 electrons, and dxy + dx²−y² − (dxz + dyz)/2 − dz² is +0.02, with z along the axis of Vzz. These counts move charge from anions to cations, so they compare only between sites with like neighbours, and to about 0.03 electron. A positive imbalance makes Vzz more positive, but uneven p orbitals, which aren't counted, often outweigh it.", "The isomer shift is against a source in Pt, from the density at the nucleus by a straight line that is fitted to the measured shifts of 12 sites. It misses those by nearly a fifth of their range, so the shift isn't given as a value."]}, "run_times": {"this_property": ["r²SCAN single point with electric field gradients (6 atoms, 3,920 k-points): 94 s on 4 vCPUs (Intel Xeon).", "r²SCAN single point with electric field gradients on a coarser k-mesh as a check (6 atoms, 1,936 k-points): 76 s on 4 vCPUs (Intel Xeon).", "r²SCAN single point (6 atoms, 864 k-points): 15 s on 4 vCPUs (AMD EPYC).", "Together these used 12 vCPU-minutes."]}}